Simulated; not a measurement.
{"formula": "DyRhIn5", "space_group": "P4/mmm", "property": "surface energy and work function", "of": {"face": "(1 1 2)", "termination": "2 In, with DyRhIn at 0.25 Å beneath it as cut"}, "method": {"name": "r²SCAN on a slab", "program": "our DFT code", "known_error": "In our r²SCAN tests, work functions were 0.2 eV too low on average and up to 0.7 (37 faces of 16 crystals), and five elements' mean surface energies within 21% of measurement; compounds' are untested."}, "notes": ["The surface stress is rough: in our test on one face of a metal, it went from 0.8 to 1.9 N/m with the mesh and the thickness.", "The cut breaks 15.5 In–In (2.96 to 3.27 Å), 9.3 Dy–In (3.22 to 3.27 Å) and 6.2 Rh–In (2.74 Å) bonds per nm², for the two new faces together.", "The slab is bare and stoichiometric. A learned potential (PET-OMat) chose its cut and starting positions, from which r²SCAN relaxed it. A reconstruction may have been missed, and no other thickness was tried.", "The remaining notes are on the crystal's structure and ground state.", "Dy is calculated as trivalent, with its 4f electrons held in the core, so their moment and levels are left out. Its PAW file is pslibrary's, regenerated with an added f projector that was set by agreement with VASP."], "structure": {"cell": {"a": 4.623, "c": 7.429}, "sites": [["Dy", "1a", 0, 0, 0], ["Rh", "1b", 0, 0, 0.5], ["In", "1c", 0.5, 0.5, 0], ["In", "4i", 0, 0.5, 0.301]], "relaxed_in": "r²SCAN", "starting_structure": "a calculated one from the Materials Project", "slab": {"atoms": 35, "thickness_A": 12.3, "surface_cell": {"a": 6.54, "b": 9.9, "gamma": 90.0}}}, "values": {"surface_energy_J_per_m2": 0.9, "work_function_eV": 4.22, "tensile_surface_stress_averaged_over_directions_N_per_m": 1.9, "outer_atoms_move_out_from_slab_middle_A": {"In": 0.16}}, "ground_state": {"method": "r²SCAN", "program": "our DFT code", "energy_above_hull_meV_per_atom": 0, "magnetic_order_without_4f_moments": "none"}, "run_times": {"this_property": ["The learned potential PET-OMat, first guess at the structure, which DFT may not use (7 atoms): 10 s on 4 vCPUs (AMD EPYC).", "The learned potential PET-OMat, screening and relaxations of candidate slabs, 3 runs (at most 112 atoms): from 30 s (1 face) to 4.6 min (13 faces) on 16 vCPUs, summing to 5.8 min.", "Our DFT code, r²SCAN relaxation in a fixed cell, 4 runs (cell with vacuum): from 17 s (14 atoms, 64 k-points, 4 steps) to 60 s (35 atoms, 24 k-points, 5 steps) on 16 vCPUs (AMD EPYC), summing to 2.6 min.", "Our DFT code, r²SCAN single point, 4 runs: from 22 s (14 atoms, 720 k-points) to 52 s (35 atoms, 54 k-points, cell with vacuum) on 16 vCPUs (AMD EPYC), summing to 2.8 min.", "Our DFT code, r²SCAN single point, 4 runs: from 20 s (7 atoms, 1,296 k-points) to 53 s (7 atoms, 1,458 k-points) on 4 vCPUs (AMD EPYC), summing to 2.6 min.", "Together these used 3.2 vCPU-hours.", "These runs were for 4 cuts of its faces together."]}}